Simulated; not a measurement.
{"formula": "Y4CoPd", "space_group": "C2/c", "property": "magnetic ground state among collinear orders", "method": {"name": "r²SCAN", "program": "dft", "known_error": "On metals of V to Ni other than oxides and halides in our tests, it told rightly whether a magnet has a net moment or is an antiferromagnet in 82 of 96, made strong magnets' net moments 14% too large on average, and gave moments to 13 of 22 that have no magnetic order. Its competing phases and elements may have used any of our builds. Put on one zero, their energies agreed within 0.13 meV per atom in nine of ten, but about one magnetic run in fifty ended in another state."}, "notes": ["The moments are spins alone, and a site's is that within a sphere whose radius is about 0.4 of its atom's shortest bond.", "A label such as Y1 counts that element's sites, in the structure's order.", "r²SCAN puts the magnetic metals Cr, Fe and Co too low in energy beside many of their compounds, so one that has been made can seem unstable, most of all where that element is among its competing phases.", "Plain r²SCAN's moments in the antiferromagnetic metals that we tested were about right where the measured ones are large, but 1 to 2 μB too high where those are about 2 μB or less. Plain r²SCAN also gives moments, small or large, to many metals that have no magnetic order."], "caution": "Some of these results are doubtful; see the notes after them.", "values": {"magnetic_order": "antiferromagnetic", "kind_of_order_is_decided_in_this_method": true, "net_moment_μB_per_formula_unit": 0.0, "site_moments_μB": {"Y1": [0.19, -0.19], "Y2": [0.12, -0.12], "Co": [1.16, -1.16]}, "list_of_orders": [{"order": "the ground state's order (spins opposed in none of the Co–Co pairs at 3.14 Å and all at 7.53 Å)", "energy_meV_per_magnetic_atom": -20}, {"order": "parallel spins on Co", "energy_meV_per_magnetic_atom": 0}, {"order": "spins opposed in none of the Co–Co pairs at 3.14 Å and half at 7.53 Å", "energy_meV_per_magnetic_atom": 14.4}, {"order": "spins opposed in all of the Co–Co pairs at 3.14 Å and all at 7.53 Å", "energy_meV_per_magnetic_atom": 76}]}, "structure": {"cell": {"a": 8.926, "b": 13.088, "c": 6.296, "beta": 123.49}, "sites": [["Y", "8f", 0.1237, 0.1745, 0.0982], ["Y", "8f", 0.2052, 0.4362, 0.2749], ["Co", "4e", 0, 0.9995, 0.25], ["Pd", "4e", 0, 0.6343, 0.25]], "relaxed_in": "r²SCAN", "starting_structure": "a calculated one from the Alexandria database"}, "ground_state": {"method": "r²SCAN", "program": "dft", "energy_above_hull_meV_per_atom": 57}, "notes_on_the_results": {"notes": ["By their coarse meshes of k-points, the list's energies can be several meV off.", "Spins are parallel out to 6.30 Å, and opposed in all of the Co–Co pairs at 7.55 Å and in half at 7.57 Å. The spins form alternating (010) layers, 6.5 Å apart.", "This is the lowest state found from ten collinear starts. The list's distances and energies, per Co, are from rougher runs with fewer k-points, on the structure relaxed from parallel spins. With the two compared states relaxed and with the full k-points, this state lies 21 meV per Co below the state whose large Co spins are parallel. The list leaves out further states, from +76 up."]}}